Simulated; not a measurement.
{"material": "amorphous SiO₂/largely crystalline HfO₂ with an oxide layer of 50% Mg and 50% Sr, at 10.9×10¹⁴ cations/cm²", "family": "thinner and thicker dipole layers between amorphous silica and largely crystalline hafnia", "design": {"dopant": "Mg", "codopant": "Sr", "share": 50, "cations": 12}, "added_cations_1e14_per_cm2": {"Mg": 5.44, "Sr": 5.44}, "method": "Learned potentials made this structure. NEP89 quenched the two films, and PET-MAD relaxed them, and then, with every mass set to 25 u, melted the middle of the stack at 5000 K, held it at 3200 K for 4.5 ps, cooled it to 1400 K in 9 ps and then to 100 K, and relaxed it. r²SCAN at 500 eV (PAW, Γ point, dipole correction) then relaxed it for up to 12 steps, towards 0.12 eV/Å. Atoms tagged 0 stayed where the potentials put them, and those tagged 2 moved as one body. The undoped stacks' and crystalline oxides' values were calculated beforehand in the DFT code, with the same PAW files. A threshold shift is the vacuum step of a blank, which is the same stack with a layer of HfO₂, less this stack's. The blank's layer has as many cations as this one. What HSE06 adds to the blank is taken from a blank with eight. No cell was tested for whether bonds still join the silica to the hafnia.", "check_against_measurements": "At this dose the method failed its check. With La, Al and Y, mean shifts from the blank were 0.37 V off, where predicting no shift gives 0.29, though the three came out in the measured order. From the stack with no layer, which wasn't the check's zero, they were 0.20 V off. The measured values were interpolated or scaled from other doses, and the other elements and quantities are unchecked at this one. Measured with Mg alone, in other stacks: −0.2 V (Ritzenthaler et al., ICICDT 2015) and −0.5 V (Sato et al., VLSI Symposium 2008), both at unknown doses. Measured with Sr alone, in other stacks: the most negative of five caps of unknown dose (Kirsch et al., Applied Physics Letters, 2008), whose shifts were 0.25 to 0.6 V in size (Sivasubramani et al., VLSI Symposium 2007).", "limits": "There is no silicon channel, gate metal or fixed charge, and the layer was put at the interface by hand. The potentials have no explicit long-range electrostatics. PET-MAD's energies favour large dipoles more than r²SCAN's do, so it probably exaggerates differences between layers. The slab's free faces can set its gap. The melt's height is fixed by an assumed volume for each oxide, which the added thickness mostly repeats.", "note": "This is one small glass. Its step scatters from glass to glass by 0.6 to 1.2 V, depending on the layer, so only the mean of many is a prediction. A state's shares are as the DFT code divides it among the atoms, and another division would give other shares.", "zero_of_the_shifts": "The blank only adds HfO₂ to HfO₂, which should shift nothing, yet its vacuum step lies 0.41 ± 0.05 V from that of the stack with no layer, for an unknown cause. So the zero of these shifts is unsure by about that much, and those from the blank were mostly more negative than the measured ones.", "threshold_shift_of_all_cells_V": {"mean": -1.234, "standard_error": 0.091, "cells": 128, "mean_from_the_stack_with_no_layer": -0.824}, "r2SCAN": {"vacuum_step_hafnia_less_silica_eV": -0.945, "slab_gap_eV": 3.577, "highest_filled_state_shares": {"O": 0.92, "Si": 0.0, "Hf": 0.01, "Sr": 0.04, "Mg": 0.02}, "lowest_empty_state_shares": {"O": 0.62, "Si": 0.18, "Hf": 0.05, "Sr": 0.09, "Mg": 0.08}, "threshold_shift_V": -1.0, "largest_force_left_eV_per_angstrom": 0.103, "dopants": {"Mg": {"effective_coordination_number": 3.9, "oxygen_bond_angstrom": 1.997, "share_of_its_oxygens_on_Si": 0.65, "share_of_its_oxygens_on_Hf": 0.24}, "Sr": {"effective_coordination_number": 5.04, "oxygen_bond_angstrom": 2.518, "share_of_its_oxygens_on_Si": 0.46, "share_of_its_oxygens_on_Hf": 0.62}}, "Si_O_Si_bridges": 40, "oxygens_on_one_Si": 16, "O_O_bonds": 0}, "structure_from_the_learned_potentials": {"cell_angstrom": [10.5, 10.5, 29.0], "elements": "O O O O O Si Si O O O O O O O Si O O Si O O O Si Si Si Si O O Si O O O Si O Si O O O O O O O Si O O O Si O Si O O Si Si O O Si O Si O O Si Si O O O Si O Si O O Si O Si Hf Hf Hf Hf Hf O O O O Hf O O Hf O Hf Hf Hf O O O O Hf O Hf O O O O O O O O O O O O O O O Hf Hf O Hf O Hf O O O Hf O Hf O O O O Hf O Hf O Hf Hf Hf O O O O O O O O O Hf O O O Sr Mg O O O Mg Sr Mg Sr Sr Mg O O O O Mg Sr Sr Mg O O", "tags": "111011110011111000011110100010110000011011011000010000010010110001100001212121212122212122111222111222212211211212212212111122111111212212212211111111111111111111111111", "positions_angstrom": [[2.667, 7.863, 12.793], [2.251, 7.659, 10.282], [2.269, 4.367, 9.733], [6.349, 4.383, 5.573], [6.763, 9.066, 8.855], [3.07, 6.951, 11.552], [2.128, 3.956, 11.275], [4.602, 7.136, 11.064], [3.03, 7.819, 5.925], [0.044, 4.913, 8.303], [10.425, 0.309, 9.728], [8.919, 5.067, 11.962], [7.782, 3.238, 16.284], [6.458, 5.603, 11.862], [2.202, 1.154, 15.45], [4.617, 9.996, 6.094], [5.6, 1.878, 5.579], [1.66, 4.864, 8.36], [2.139, 3.711, 7.327], [2.729, 5.337, 11.947], [7.653, 0.065, 10.888], [7.7, 5.6, 12.932], [2.463, 8.935, 9.274], [7.954, 4.515, 5.837], [6.17, 6.816, 10.818], [3.749, 8.804, 8.274], [10.024, 2.492, 7.259], [2.183, 3.877, 5.706], [6.328, 2.394, 10.053], [4.959, 3.397, 7.652], [3.63, 1.332, 14.697], [9.493, 3.676, 11.441], [3.728, 3.622, 5.276], [8.817, 10.15, 5.973], [9.662, 0.844, 5.242], [1.021, 2.878, 5.111], [1.15, 9.013, 8.272], [7.954, 6.98, 13.67], [6.459, 6.501, 9.246], [2.187, 6.271, 7.764], [0.585, 3.764, 11.696], [3.469, 1.181, 10.75], [5.723, 0.973, 8.052], [9.309, 8.546, 9.753], [4.766, 0.585, 11.541], [6.803, 7.678, 8.124], [1.872, 5.429, 5.298], [10.202, 9.527, 8.756], [5.679, 7.827, 6.955], [3.817, 1.908, 9.364], [5.149, 3.364, 6.025], [10.038, 2.383, 5.631], [9.385, 9.998, 7.474], [8.171, 4.303, 7.452], [5.798, 0.552, 6.47], [2.633, 10.28, 10.314], [9.48, 3.697, 8.201], [8.848, 3.365, 5.091], [8.785, 2.352, 12.023], [4.233, 8.568, 6.76], [8.371, 9.059, 11.026], [9.258, 3.275, 9.771], [7.244, 10.468, 6.09], [8.555, 5.945, 5.32], [9.135, 7.288, 6.04], [2.743, 2.437, 11.573], [5.285, 2.362, 8.843], [8.223, 7.359, 7.399], [0.26, 7.228, 6.218], [1.817, 6.752, 6.253], [8.934, 8.699, 5.238], [8.312, 4.6, 15.528], [0.964, 1.269, 23.473], [5.091, 4.762, 19.739], [3.558, 3.02, 22.388], [10.256, 8.138, 19.755], [8.806, 6.519, 22.365], [3.774, 3.011, 20.19], [2.442, 4.768, 22.092], [3.643, 6.225, 15.029], [7.687, 4.77, 22.08], [7.703, 3.039, 18.42], [4.929, 3.024, 23.861], [7.371, 10.014, 23.898], [6.223, 1.268, 23.484], [6.482, 7.935, 17.886], [3.559, 6.521, 22.385], [10.252, 1.395, 19.716], [8.804, 10.019, 22.364], [2.115, 3.017, 23.909], [8.994, 3.015, 20.27], [1.421, 8.686, 18.845], [9.316, 7.866, 18.031], [6.223, 4.769, 23.482], [10.173, 3.019, 23.84], [0.968, 4.767, 23.475], [6.367, 9.971, 19.803], [9.439, 10.011, 20.102], [9.83, 4.411, 15.092], [4.968, 1.276, 21.903], [4.969, 8.27, 21.901], [7.372, 6.519, 23.896], [2.114, 6.52, 23.902], [3.831, 10.024, 20.189], [7.688, 8.269, 22.077], [10.215, 1.273, 21.883], [6.316, 3.026, 20.018], [6.471, 1.514, 17.945], [10.216, 8.273, 21.885], [0.986, 6.314, 19.626], [9.026, 4.72, 18.276], [6.225, 8.267, 23.48], [2.749, 7.928, 14.881], [7.371, 3.02, 23.898], [0.967, 8.27, 23.472], [3.804, 6.537, 20.19], [3.556, 10.022, 22.384], [4.927, 10.022, 23.856], [6.331, 6.451, 19.967], [2.113, 10.02, 23.906], [2.831, 10.04, 18.34], [8.967, 6.528, 20.242], [5.347, 1.215, 19.718], [6.321, 4.707, 18.12], [10.174, 6.52, 23.839], [4.928, 6.521, 23.861], [2.121, 2.512, 16.474], [5.33, 8.239, 19.685], [3.912, 8.262, 18.141], [2.554, 6.736, 18.452], [0.939, 3.297, 19.458], [10.198, 4.788, 19.836], [8.805, 3.02, 22.365], [2.602, 2.794, 18.494], [2.44, 1.272, 22.09], [10.216, 4.768, 21.887], [1.542, 0.955, 18.995], [2.443, 8.273, 22.092], [4.966, 4.774, 21.902], [3.977, 1.286, 18.146], [10.172, 10.025, 23.838], [7.687, 1.269, 22.087], [1.67, 7.051, 16.675], [7.7, 6.4, 18.332], [9.193, 1.576, 18.097], [3.31, 4.771, 18.195], [9.009, 9.542, 15.64], [5.936, 7.187, 15.366], [0.07, 8.451, 16.415], [7.324, 4.537, 14.13], [0.971, 1.089, 14.409], [2.208, 10.241, 16.374], [4.883, 0.153, 13.77], [9.039, 1.422, 14.821], [9.232, 8.369, 14.07], [1.62, 4.785, 15.42], [1.069, 9.87, 12.532], [6.006, 10.411, 9.851], [0.714, 8.272, 14.509], [6.5, 1.257, 13.902], [4.415, 8.996, 14.675], [7.107, 8.056, 11.296], [8.957, 1.338, 10.253], [7.872, 9.97, 17.766], [5.491, 2.53, 15.775], [6.78, 1.672, 12.021], [9.318, 9.202, 12.319], [7.86, 5.968, 16.294]]}, "structure_after_r2SCAN": {"cell_angstrom": [10.5, 10.5, 29.0], "elements": "O O O O O Si Si O O O O O O O Si O O Si O O O Si Si Si Si O O Si O O O Si O Si O O O O O O O Si O O O Si O Si O O Si Si O O Si O Si O O Si Si O O O Si O Si O O Si O Si Hf Hf Hf Hf Hf O O O O Hf O O Hf O Hf Hf Hf O O O O Hf O Hf O O O O O O O O O O O O O O O Hf Hf O Hf O Hf O O O Hf O Hf O O O O Hf O Hf O Hf Hf Hf O O O O O O O O O Hf O O O Sr Mg O O O Mg Sr Mg Sr Sr Mg O O O O Mg Sr Sr Mg O O", "tags": "111011110011111000011110100010110000011011011000010000010010110001100001212121212122212122111222111222212211211212212212111122111111212212212211111111111111111111111111", "positions_angstrom": [[2.762, 7.861, 12.679], [2.208, 7.612, 10.231], [2.276, 4.339, 9.713], [6.349, 4.383, 5.573], [6.771, 9.056, 8.859], [3.065, 6.888, 11.468], [2.133, 3.906, 11.242], [4.571, 7.022, 10.91], [3.03, 7.819, 5.925], [0.044, 4.913, 8.303], [10.437, 0.282, 9.748], [8.917, 5.0, 11.816], [7.723, 2.858, 15.991], [6.415, 5.457, 11.686], [2.168, 0.795, 15.154], [4.617, 9.996, 6.094], [5.6, 1.878, 5.579], [1.66, 4.864, 8.36], [2.139, 3.711, 7.327], [2.687, 5.305, 11.916], [7.611, 0.023, 10.83], [7.642, 5.415, 12.763], [2.453, 8.908, 9.257], [7.954, 4.515, 5.837], [6.146, 6.728, 10.724], [3.749, 8.804, 8.274], [10.024, 2.492, 7.259], [2.183, 3.877, 5.706], [6.275, 2.399, 10.063], [4.959, 3.397, 7.652], [3.57, 0.96, 14.37], [9.504, 3.581, 11.409], [3.728, 3.622, 5.276], [8.817, 10.15, 5.973], [9.662, 0.844, 5.242], [1.021, 2.878, 5.111], [1.15, 9.013, 8.272], [7.848, 6.773, 13.54], [6.467, 6.448, 9.162], [2.187, 6.271, 7.764], [0.598, 3.667, 11.67], [3.452, 1.128, 10.716], [5.723, 0.973, 8.052], [9.302, 8.527, 9.725], [4.758, 0.484, 11.441], [6.803, 7.678, 8.124], [1.872, 5.429, 5.298], [10.202, 9.527, 8.756], [5.679, 7.827, 6.955], [3.781, 1.848, 9.317], [5.149, 3.364, 6.025], [10.038, 2.383, 5.631], [9.385, 9.998, 7.474], [8.171, 4.303, 7.452], [5.798, 0.552, 6.47], [2.603, 10.237, 10.287], [9.48, 3.697, 8.201], [8.848, 3.365, 5.091], [8.78, 2.267, 11.977], [4.233, 8.568, 6.76], [8.295, 9.006, 10.963], [9.272, 3.21, 9.741], [7.244, 10.468, 6.09], [8.555, 5.945, 5.32], [9.135, 7.288, 6.04], [2.794, 2.417, 11.543], [5.25, 2.353, 8.844], [8.223, 7.359, 7.399], [0.26, 7.228, 6.218], [1.817, 6.752, 6.253], [8.934, 8.699, 5.238], [8.265, 4.216, 15.246], [0.941, 0.828, 23.149], [5.063, 4.33, 19.424], [3.535, 2.578, 22.064], [10.251, 7.702, 19.446], [8.784, 6.078, 22.041], [3.753, 2.559, 19.874], [2.419, 4.327, 21.769], [3.6, 5.978, 14.786], [7.664, 4.329, 21.756], [7.689, 2.62, 18.128], [4.906, 2.582, 23.538], [7.348, 9.572, 23.574], [6.2, 0.826, 23.16], [6.47, 7.519, 17.628], [3.536, 6.08, 22.062], [10.237, 0.97, 19.386], [8.782, 9.578, 22.04], [2.092, 2.576, 23.585], [8.972, 2.58, 19.946], [1.391, 8.278, 18.508], [9.288, 7.425, 17.751], [6.201, 4.328, 23.158], [10.15, 2.578, 23.516], [0.945, 4.325, 23.151], [6.313, 9.543, 19.528], [9.429, 9.583, 19.767], [9.776, 4.021, 14.782], [4.945, 0.834, 21.579], [4.946, 7.828, 21.577], [7.349, 6.078, 23.572], [2.091, 6.078, 23.578], [3.786, 9.59, 19.858], [7.665, 7.827, 21.753], [10.192, 0.831, 21.559], [6.298, 2.605, 19.72], [6.469, 1.077, 17.669], [10.193, 7.832, 21.561], [0.966, 5.885, 19.307], [9.007, 4.292, 17.976], [6.202, 7.825, 23.156], [2.742, 7.702, 14.748], [7.349, 2.579, 23.574], [0.944, 7.829, 23.149], [3.779, 6.126, 19.875], [3.534, 9.581, 22.061], [4.905, 9.581, 23.533], [6.302, 6.01, 19.677], [2.09, 9.578, 23.582], [2.816, 9.62, 18.022], [8.948, 6.086, 19.93], [5.318, 0.794, 19.415], [6.29, 4.274, 17.818], [10.151, 6.079, 23.515], [4.905, 6.08, 23.537], [2.111, 2.14, 16.174], [5.296, 7.804, 19.377], [3.887, 7.83, 17.796], [2.539, 6.302, 18.146], [0.909, 2.867, 19.123], [10.185, 4.356, 19.524], [8.782, 2.579, 22.041], [2.578, 2.371, 18.187], [2.417, 0.83, 21.766], [10.193, 4.326, 21.563], [1.531, 0.535, 18.666], [2.42, 7.832, 21.768], [4.943, 4.333, 21.578], [3.966, 0.87, 17.812], [10.149, 9.584, 23.515], [7.664, 0.827, 21.763], [1.603, 6.625, 16.414], [7.688, 5.974, 18.063], [9.191, 1.172, 17.764], [3.303, 4.344, 17.9], [9.027, 9.191, 15.486], [5.904, 6.88, 15.199], [0.034, 8.034, 16.206], [7.279, 4.25, 13.852], [0.905, 0.768, 14.16], [2.194, 9.846, 16.04], [4.908, -0.201, 13.558], [8.991, 1.034, 14.663], [9.207, 8.083, 13.904], [1.568, 4.478, 15.078], [1.002, 9.63, 12.356], [5.947, 10.381, 9.822], [0.686, 7.903, 14.285], [6.479, 0.959, 13.781], [4.477, 8.705, 14.598], [7.042, 7.982, 11.234], [8.935, 1.281, 10.224], [7.856, 9.545, 17.541], [5.393, 2.102, 15.625], [6.754, 1.61, 11.987], [9.204, 9.129, 12.281], [7.84, 5.569, 16.039]]}, "run_times": ["melt and quench of 2 cells with the learned potential PET-MAD, 64 runs (168 atoms): 3,238 to 5,884 s each on 4 vCPUs (AMD EPYC, Intel Xeon).", "r²SCAN relaxation, 128 runs (168 atoms): 125 to 979 s each on 16 vCPUs (AMD EPYC, Intel Xeon).", "HSE06 single point, 4 runs (168 atoms): 448 to 914 s each on 16 vCPUs (AMD EPYC, Intel Xeon)."]}